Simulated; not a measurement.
{"formula": "SrCrO4", "space_group": "I4_1/a", "property": "Seebeck coefficient against doping and temperature", "of": {"carriers": "holes"}, "method": {"name": "Boltzmann equation at a constant relaxation time, on r²SCAN's bands with spin–orbit coupling", "program": "The DFT code and BoltzTraP2 26.3.1", "known_error": "In our only tests with gaps over 1 eV in r²SCAN, on three oxides and TiCoSb, whose gaps reach 2.2 eV, it fell short of all 14 measured coefficients, typically by a third."}, "notes": ["BoltzTraP2 interpolated the bands from 93 k-points that symmetry leaves distinct, and misses further points near the edges by about 1 meV.", "Each mass is that of one parabolic band with as many holes and the same conductivity or Seebeck coefficient.", "The values without an axis are for grains of all orientations side by side.", "While one sign of carrier conducts, the coefficient depends on how the relaxation time changes with energy, and not on its length. The second set of values has scattering in proportion to the density of states, which in doped crystals missed measurements by more, nearly always falling short, and sometimes had the wrong sign.", "Doping only moves the Fermi level in the static crystal's bands, which is crude at 10²¹ per cm³. Phonon drag and polarons are left out, and whether the crystal can be so doped or so heated isn't calculated.", "The remaining notes are on the crystal's structure and ground state.", "In a chromate or an alkali metal's vanadate, the gap in r²SCAN can be too wide, as four were by 15 to 23% in our tests."], "caution": "Some of these results are doubtful; see the notes after them.", "values": {"net_doping_per_cm3": [1e+18, 1e+19, 1e+20, 1e+21], "seebeck_coefficient_microvolt_per_K": {"300 K": [744, 545, 348, 159], "600 K": [820, 622, 424, 229], "900 K": [864, 666, 468, 271]}, "seebeck_coefficient_with_scattering_by_density_of_states_microvolt_per_K": {"300 K": [698, 500, 303, 120], "600 K": [782, 583, 385, 192], "900 K": [836, 638, 440, 246]}, "seebeck_coefficient_by_axis_microvolt_per_K": {"a": {"300 K": [737, 539, 342, 153], "600 K": [821, 623, 425, 231], "900 K": [867, 669, 471, 274]}, "c": {"300 K": [766, 567, 370, 175], "600 K": [818, 619, 421, 222], "900 K": [854, 656, 458, 260]}}, "conductivity_over_relaxation_time_1e18_per_ohm_m_s": {"300 K": [0.0069, 0.069, 0.69, 6.2], "600 K": [0.0049, 0.049, 0.48, 4.5], "900 K": [0.0038, 0.038, 0.38, 3.6]}, "conductivity_over_relaxation_time_by_axis_1e18_per_ohm_m_s": {"a": {"300 K": [0.008, 0.08, 0.79, 6.9], "600 K": [0.0055, 0.055, 0.55, 5.1], "900 K": [0.0043, 0.043, 0.43, 4.1]}, "c": {"300 K": [0.0047, 0.047, 0.47, 4.7], "600 K": [0.0036, 0.036, 0.36, 3.4], "900 K": [0.0027, 0.027, 0.27, 2.6]}}, "fermi_level_below_the_valence_band_top_eV": {"300 K": [-0.17, -0.11, -0.05, 0.02], "600 K": [-0.39, -0.27, -0.15, -0.02], "900 K": [-0.63, -0.46, -0.28, -0.09]}, "conductivity_mass_in_electron_masses": {"300 K": [4.1, 4.1, 4.1, 4.6], "600 K": [5.8, 5.8, 5.8, 6.2], "900 K": [7.4, 7.4, 7.5, 7.8]}, "seebeck_mass_in_electron_masses": {"300 K": [6.9, 6.9, 6.9, 6.6], "600 K": [6.3, 6.3, 6.3, 6.1], "900 K": [5.9, 5.9, 5.9, 5.8]}, "highest_power_factor_over_relaxation_time_1e10_W_per_m_K2_s": {"300 K": 16, "600 K": 24, "900 K": 26}, "doping_at_that_power_factor_per_cm3": {"300 K": 8e+20, "600 K": 1e+21, "900 K": 1e+21}, "seebeck_coefficient_at_that_power_factor_microvolt_per_K": {"300 K": 173, "600 K": 229, "900 K": 271}, "gap_of_these_bands_eV": 2.72}, "structure": {"origin_choice": 2, "cell": {"a": 5.189, "c": 12.325}, "sites": [["Sr", "4a", 0, 0.25, 0.125], ["Cr", "4b", 0, 0.25, 0.625], ["O", "16f", 0.1067, 0.0101, 0.6995]], "relaxed_in": "r²SCAN", "starting_structure": "a calculated one from the Open Quantum Materials Database"}, "ground_state": {"method": "r²SCAN", "program": "dft", "energy_above_hull_meV_per_atom": 14, "magnetic_order": "none"}, "notes_on_the_results": {"notes": ["The bands have a gap of 2.72 eV, against a gap of 2.72 eV without spin–orbit coupling.", "Within 0.3 eV of their top, the valence bands have maxima at a point near k = (0.21, 0.1, 0) (4 valleys), at Γ (one valley, 0.17 eV lower) and at a point near k = (0.12, 0.52, 0) (4 valleys, 0.28 eV lower). Here k is in the reciprocal axes of the conventional cell. Valleys with a barrier of under 15 meV between them count as one.", "The highest power factor is sought among the dopings of 10¹⁷ to 10²¹ per cm³ that give the coefficient the carriers' own sign, and leave the Fermi level within 0.5 eV of the gap. At 600 and 900 K it is still rising at one of those limits.", "The remaining notes are on the crystal's structure and ground state.", "The crystal lies 14 meV per atom above another structure of this formula, a measured one (COD 9014695) in space group P2_1/c."]}, "run_times": {"this_property": ["r²SCAN+SOC single point with band energies, 2 runs (12 atoms, 75 k-points): 11 s (bands at 39 k-points) and 21 s (bands at 86 k-points) on 16 vCPUs (AMD EPYC).", "BoltzTraP2, band interpolation and Boltzmann transport (12 atoms, 11 bands, 93 irreducible k-points): 5 s on 4 vCPUs (AMD EPYC).", "BoltzTraP2, band interpolation and search for valleys (12 atoms, 11 bands, 93 irreducible k-points): 2 s on 4 vCPUs (AMD EPYC).", "Together these used 9.0 vCPU-minutes."]}}